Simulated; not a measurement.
{"material": "amorphous Ta₅₉Al₂₅Ba₁₆ oxide", "family": "optical oxide films and glasses", "design": {"base": "Ta", "second": "Al", "second_percent": 25, "third": "Ba", "third_percent": 16, "fourth": null, "fourth_percent": 0}, "nominal_atomic_percent": {"Al": 8.31, "Ba": 5.32, "O": 66.78, "Ta": 19.6}, "method": "One cell of this glass, which learned potentials quenched from the melt and DFT then relaxed. One cell's values scatter about the glass's. Springs kept the hot anions from pairing. So fast a quench leaves more disorder than a real glass has, and the composition may really crystallise or unmix. VASP then calculated the cells in r²SCAN+rVV10 at one k-point, without spin. A cell counts as relaxed if no force is over 0.15 eV/Å. A learned potential proposes how the ions follow a strain or a field, and directions in which it slides are pinned. That can leave one cell's modulus a fifth too high. The moduli are Voigt's averages, an upper bound. Neighbours are counted within 1.32 times the cation's usual distance to its three nearest anions, and their means are over the cations. The mean bond length averages each kind of bond's median. The formation energy is from the elements' crystals and molecules, whose runs had their own cutoff and k-meshes, with no correction. The electrons' responses are plain r²SCAN's. The spectrum is of independent electrons on a finer mesh, with the empty bands raised by HSE06's shift. Tauc's line is fitted where α is 30,000 to 200,000 per cm, and no gap is given where it ends well below the cells' lowest transitions. The index is at 633 nm, from ε∞ in a finite field, with that spectrum's dispersion.", "check_against_measurements": {"summary": "Against measurements on dense films and bulk glasses of oxides and oxynitrides, this method's mean error, and its root-mean-square error in a change, were: density 1% low and 5% (45 cases); Young's modulus 18% low and 21% (29 cases); index 1% high and 3% (34 cases); dielectric constant κ 3% low and 37% (76 cases); Tauc gap 13% low and 23% (31 cases, and 1 with no value). Over amorphous materials of all sorts, they were 1% high and 2% for 50 bond lengths, and 1% high and 13% for 53 coordination numbers. No formation energy or thermal conductivity was compared.", "properties": {"density": {"bar": "met", "least_change_taken_as_resolved": "12%"}, "Young's modulus": {"bar": "missed, with an error in a change of 21% (23% among films), against a bar of 11% and 64% for predicting no change", "least_change_taken_as_resolved": "26%"}, "refractive index": {"bar": "missed, with an error in a change of 4.1% among films, against a bar of 3.5% and 19% for predicting no change", "least_change_taken_as_resolved": "7%"}, "dielectric constant κ": {"bar": "missed, with an error in a change of 37% (45% among films), against a bar of 15% and 90% for predicting no change", "least_change_taken_as_resolved": "57%"}, "Tauc gap": {"bar": "missed, with an error in a change of 23%, against a bar of 9% and 39% for predicting no change", "least_change_taken_as_resolved": "26%"}, "mean bond length": {"bar": "missed, with an error in a change of 2.7% among films, against a bar of 2% and 22% for predicting no change", "least_change_taken_as_resolved": "4%"}, "mean coordination number": {"bar": "missed, with an error in a change of 13% (15% among films), against a bar of 10% and 69% for predicting no change", "least_change_taken_as_resolved": "17%"}}}, "atoms_in_the_cell": {"Al": 8, "Ba": 5, "O": 67, "Ta": 20}, "density_g_per_cm3": 6.296, "youngs_modulus_gpa": 78.811, "mean_coordination": 5.424, "mean_bond_length_angstrom": 2.074, "formation_energy_ev_per_atom": -3.142, "static_dielectric_constant": 12.961, "refractive_index": 1.911, "tauc_gap_ev": 4.899, "bulk_modulus_gpa": 66.725, "shear_modulus_gpa": 30.239, "electronic_dielectric_constant": 3.536, "hse06_gap_between_levels_at_gamma_ev": 4.835, "failures": [], "structure_from_the_learned_potential": {"cubic_cell_side_angstrom": 11.429, "positions_angstrom": {"Al": [[5.618, 8.361, 5.742], [7.133, 10.997, 6.753], [1.624, 4.063, 2.001], [3.345, 2.836, 4.158], [7.417, 2.349, 2.074], [6.118, 11.079, 0.867], [6.345, 8.533, 8.72], [0.392, 11.423, 10.997]], "Ba": [[4.839, 2.065, 7.354], [9.116, 6.654, 0.771], [9.061, 7.192, 4.827], [10.65, 4.926, 8.672], [2.674, 0.217, 2.297]], "O": [[2.811, 2.929, 2.514], [4.399, 10.897, 0.436], [9.189, 0.123, 2.611], [6.594, 9.2, 7.033], [4.505, 5.109, 10.897], [10.256, 9.389, 7.705], [6.399, 0.871, 2.075], [6.273, 3.711, 1.909], [6.468, 3.072, 9.616], [7.597, 10.669, 4.858], [2.594, 6.607, 6.213], [6.912, 0.658, 8.213], [5.645, 0.157, 5.957], [4.025, 8.167, 1.822], [0.141, 9.851, 10.17], [4.677, 1.703, 4.077], [1.764, 9.893, 6.21], [9.352, 9.601, 0.149], [2.081, 5.058, 0.578], [2.121, 1.677, 4.793], [5.088, 10.339, 3.245], [9.14, 4.607, 5.234], [10.377, 10.392, 4.655], [0.032, 3.335, 2.082], [7.953, 8.656, 9.4], [8.995, 3.176, 2.518], [3.437, 0.396, 8.803], [8.189, 5.419, 8.512], [3.792, 4.038, 5.402], [8.19, 2.216, 0.384], [6.508, 6.795, 1.853], [5.336, 6.692, 6.161], [0.376, 10.552, 1.315], [5.837, 6.892, 8.952], [7.56, 1.676, 4.066], [9.224, 11.263, 9.357], [5.163, 9.624, 9.419], [1.574, 6.391, 9.758], [10.441, 1.844, 4.674], [10.162, 5.69, 3.051], [2.098, 0.479, 10.928], [7.043, 5.382, 11.111], [2.096, 8.032, 3.484], [2.572, 9.058, 10.14], [10.113, 4.37, 11.199], [4.118, 5.668, 2.097], [3.533, 2.879, 9.874], [1.668, 5.494, 3.074], [0.44, 3.891, 5.036], [10.836, 1.31, 0.202], [3.989, 8.86, 5.402], [0.252, 0.877, 9.236], [6.749, 0.203, 10.824], [8.885, 0.387, 6.617], [1.182, 3.482, 9.91], [0.167, 8.08, 5.59], [1.193, 7.613, 0.842], [0.07, 0.402, 6.646], [9.826, 8.507, 2.652], [9.161, 2.366, 9.145], [1.949, 2.276, 7.457], [5.563, 4.518, 7.604], [3.149, 5.069, 8.309], [6.481, 8.185, 4.215], [10.772, 2.745, 7.292], [10.57, 7.6, 10.003], [6.774, 9.512, 1.351]], "Ta": [[10.055, 10.073, 1.796], [5.733, 8.503, 2.495], [7.501, 1.555, 9.811], [10.03, 2.872, 0.787], [5.962, 0.373, 4.085], [0.992, 7.994, 10.479], [5.673, 5.224, 1.061], [2.031, 1.818, 9.309], [2.526, 6.757, 2.054], [4.112, 5.394, 6.671], [10.214, 4.074, 3.898], [2.756, 4.688, 10.153], [6.574, 5.16, 9.192], [10.129, 1.127, 8.059], [3.74, 10.521, 10.137], [2.242, 8.2, 5.339], [9.066, 0.51, 4.516], [9.617, 9.41, 9.597], [11.301, 9.87, 6.208], [0.678, 2.211, 5.87]]}}, "structure_relaxed_by_dft": {"cubic_cell_side_angstrom": 11.384, "positions_angstrom": {"Al": [[5.579, 8.343, 5.71], [7.129, 10.937, 6.707], [1.619, 4.04, 2.005], [3.344, 2.826, 4.116], [7.398, 2.313, 2.082], [6.081, 11.006, 0.848], [6.33, 8.49, 8.678], [0.405, 11.357, 10.996]], "Ba": [[4.823, 2.051, 7.293], [9.088, 6.649, 0.771], [8.935, 7.139, 4.806], [10.611, 4.902, 8.654], [2.649, 0.136, 2.374]], "O": [[2.811, 2.896, 2.473], [4.36, 10.798, 0.471], [9.126, 0.194, 2.557], [6.588, 9.15, 6.993], [4.487, 5.103, 10.868], [10.223, 9.464, 7.7], [6.391, 0.827, 2.06], [6.24, 3.655, 1.92], [6.451, 3.073, 9.558], [7.592, 10.635, 4.803], [2.558, 6.588, 6.218], [6.934, 0.677, 8.139], [5.621, 0.108, 5.929], [3.996, 8.107, 1.797], [0.142, 9.814, 10.151], [4.664, 1.687, 4.07], [1.727, 9.873, 6.162], [9.339, 9.597, 0.188], [2.067, 5.067, 0.602], [2.113, 1.679, 4.76], [5.063, 10.278, 3.21], [9.063, 4.568, 5.222], [10.414, 10.425, 4.494], [0.032, 3.316, 2.094], [7.923, 8.617, 9.372], [8.962, 3.167, 2.5], [3.442, 0.397, 8.763], [8.158, 5.423, 8.462], [3.766, 4.024, 5.356], [8.162, 2.186, 0.379], [6.505, 6.742, 1.875], [5.305, 6.677, 6.123], [0.395, 10.497, 1.343], [5.781, 6.866, 8.919], [7.522, 1.703, 4.033], [9.158, 11.26, 9.382], [5.168, 9.59, 9.372], [1.547, 6.326, 9.718], [10.416, 1.891, 4.645], [10.107, 5.679, 3.04], [2.108, 0.458, 10.895], [7.028, 5.351, 11.073], [2.055, 8.008, 3.457], [2.573, 8.997, 10.051], [10.078, 4.377, 11.167], [4.106, 5.62, 2.121], [3.549, 2.86, 9.857], [1.661, 5.456, 3.091], [0.443, 3.928, 5.045], [10.807, 1.291, 0.198], [3.95, 8.828, 5.366], [0.275, 0.836, 9.187], [6.623, 0.234, 10.747], [8.888, 0.353, 6.553], [1.182, 3.438, 9.923], [0.112, 8.064, 5.575], [1.165, 7.592, 0.829], [0.085, 0.434, 6.594], [9.726, 8.461, 2.668], [9.155, 2.365, 9.125], [1.95, 2.296, 7.444], [5.549, 4.501, 7.557], [3.138, 5.029, 8.284], [6.46, 8.16, 4.2], [10.709, 2.728, 7.269], [10.514, 7.574, 9.928], [6.758, 9.446, 1.309]], "Ta": [[10.024, 10.048, 1.864], [5.709, 8.456, 2.474], [7.484, 1.551, 9.771], [9.999, 2.861, 0.778], [5.952, 0.356, 4.056], [0.991, 7.955, 10.417], [5.661, 5.179, 1.079], [2.047, 1.789, 9.303], [2.507, 6.708, 2.033], [4.087, 5.372, 6.636], [10.172, 4.062, 3.9], [2.75, 4.659, 10.123], [6.547, 5.14, 9.155], [10.106, 1.096, 8.044], [3.739, 10.469, 10.102], [2.199, 8.163, 5.312], [9.05, 0.558, 4.473], [9.58, 9.389, 9.598], [11.224, 9.876, 6.134], [0.706, 2.248, 5.875]]}}, "run_times": ["melt and quench on the learned potential PET-MAD-S 1.6 (with VASP's single points, to correct its pressure), 6 runs (99 to 102 atoms): 6,696 to 7,727 s each on 4 vCPUs (AMD EPYC).", "r²SCAN+rVV10 relaxation in VASP, 6 runs (99 to 102 atoms): 530 to 1,729 s each on 16 vCPUs (AMD EPYC, Intel Xeon).", "r²SCAN response to a field in VASP, 4 runs (99 to 102 atoms): 1,496 to 3,084 s each on 16 vCPUs (AMD EPYC, Intel Xeon).", "r²SCAN+rVV10 force constants in VASP, 4 runs (99 to 102 atoms): 466 to 934 s each on 16 vCPUs (AMD EPYC, Intel Xeon).", "r²SCAN+rVV10 elastic constants in VASP, 6 runs (99 to 102 atoms): 766 to 1,276 s each on 16 vCPUs (AMD EPYC, Intel Xeon).", "HSE06 levels in VASP, 4 runs (99 to 102 atoms): 143 to 382 s each on 16 vCPUs (AMD EPYC).", "r²SCAN optical spectrum in VASP, 4 runs (99 to 102 atoms): 580 to 981 s each on 16 vCPUs (AMD EPYC, Intel Xeon)."]}